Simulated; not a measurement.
{"formula": "Si3N4", "space_group": "Fd-3m", "property": "relaxed structure and ground state", "method": {"name": "PBE", "program": "dft", "in_general": "The crystal is relaxed with density functional theory in a plane-wave PAW code, using PBE, a GGA functional, with spin. DFT starts from a learned potential's guess (PET-MAD or PET-OMat) where that lies near the starting structure, and from the starting structure too where the guess goes far. A few collinear magnetic orders are tried wherever a moment survives, and the relaxation keeps the starting symmetry unless such an order lowers it. All this is at 0 K, for perfectly ordered crystals, without zero-point energy, spin–orbit coupling, a Hubbard U or long-range dispersion forces."}, "values": {"volume_Å3_per_atom": 8.44, "density_g_per_cm3": 3.94, "formation_energy_eV_per_atom": -0.916, "band_gap_eV": 3.34, "least_direct_gap_eV": 3.38, "magnetic_order": "none"}, "structure": {"origin_choice": 2, "cell": {"a": 7.789}, "sites": [["Si", "8a", 0.125, 0.125, 0.125], ["Si", "16d", 0.5, 0.5, 0.5], ["N", "32e", 0.2575, 0.2575, 0.2575]], "relaxed_in": "PBE", "starting_structure": "a calculated one from the Open Quantum Materials Database", "before_relaxation": {"space_group": "Fd-3m", "origin_choice": 2, "cell": {"a": 7.747}, "sites": [["Si", "8a", 0.125, 0.125, 0.125], ["Si", "16d", 0.5, 0.5, 0.5], ["N", "32e", 0.2574, 0.2574, 0.2574]]}}, "notes_on_the_results": {"notes": ["Relaxed Si₃N₄: space group Fd-3m, 14 atoms in the primitive cell, 8.44 Å³ per atom, 3.94 g/cm³", "Neighbours: Si1 has 4 N at 1.79 Å [SiN₄ tetrahedron]. Si2 has 6 N at 1.89 Å [SiN₆ octahedron, angles 86 to 94°]. N has 4 Si (1 at 1.79 and 3 at 1.89 Å). The shortest Si–Si distance is 2.75 Å.", "Formation energy: −0.916 eV per atom, from Si (space group Fd-3m) and N₂ molecules.", "Magnetism: no moments survive from a start with parallel spins.", "Band gap (PBE): 3.34 eV, indirect, from a point near k = (0.33, 0.33, 0) to Γ. The least direct gap is 3.38 eV, at Γ. Here k is in the reciprocal axes of the conventional cell."]}, "run_times": {"this_calculation": ["PBE single point, 2 runs (14 atoms): 3 s (5×5×5 k-mesh, spin-polarised) and 6 s (7×7×7 k-mesh) on 4 vCPUs (AMD EPYC).", "PBE relaxation (14 atoms, 5×5×5 k-mesh, 5 steps): 4 s on 4 vCPUs (AMD EPYC).", "PBE single point with band energies, 2 runs (14 atoms, 4×4×4 k-mesh): 4 s (bands at 33 k-points) and 4 s (bands at 11 k-points) on 4 vCPUs (AMD EPYC).", "Together these used 84 vCPU-seconds."]}}